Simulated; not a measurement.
{"formula": "CsLiMo3O10", "space_group": "Pnma", "property": "refractive index and optical absorption", "method": {"name": "r²SCAN by independent particles, moved to HSE06's gap, without excitons, local fields, phonons or spin–orbit coupling", "program": "dft", "known_error": "In our tests on 54 crystals with direct gaps over 1.2 eV, it missed the refractive index measured below the gap by 3% on average, while Abbe numbers were about a quarter too high, and absorption near the edge was often only half the measured."}, "notes": ["The onsets share the error of HSE06's gap. In our tests on 35 oxides of early transition metals to which it gave over 4 eV, HSE06's gap was always wider than the measured one, mostly an edge of absorption, by 1.0 eV on average.", "Coordinates of k are in the reciprocal axes of the conventional cell.", "The remaining notes are on the crystal's structure and ground state.", "In a wide-gap oxide of Ti, V, Nb, Ta, Mo or W, the gap in r²SCAN is typically 0 to 15% below the measured edge of absorption, by our tests."], "values": {"refractive_index_at_long_wavelengths": 2.02, "electronic_permittivity": 4.07, "refractive_index_at_589_nm": 2.08, "refractive_index_at_589_nm_by_polarisation": {"along a": 2.08, "along b": 2.07, "along c": 2.07}, "birefringence_at_long_wavelengths": 0.023, "birefringence_at_589_nm": 0.013, "abbe_number": 23, "onset_of_direct_absorption_at_1_per_μm_eV": 4.39, "onset_above_band_gap_eV": 0.22, "onset_of_direct_absorption_at_10_per_μm_eV": 4.61, "direct_absorption_at_589_nm_per_μm": 0, "efficiency_of_an_ideal_solar_cell_0.5_μm_thick_by_direct_absorption_percent": 0.0}, "structure": {"cell": {"a": 8.76, "b": 7.558, "c": 14.004}, "sites": [["Cs", "4c", 0.0937, 0.25, 0.1022], ["Li", "4c", 0.0593, 0.25, 0.8456], ["Mo", "4c", 0.1722, 0.25, 0.5983], ["Mo", "8d", 0.1339, 0.5001, 0.4023], ["O", "4c", 0.137, 0.25, 0.4353], ["O", "4c", 0.1465, 0.25, 0.7195], ["O", "4c", 0.3688, 0.25, 0.5823], ["O", "4c", 0.4177, 0.25, 0.9173], ["O", "8d", 0.0952, 0.0281, 0.2844], ["O", "8d", 0.1144, 0.0145, 0.5632], ["O", "8d", 0.173, 0.0471, 0.9068]], "relaxed_in": "r²SCAN", "starting_structure": "a measured one from the Crystallography Open Database"}, "ground_state": {"method": "r²SCAN", "program": "dft", "energy_above_hull_meV_per_atom": 1, "magnetic_order": "none"}, "notes_on_the_results": {"notes": ["Every transition is moved up by 1.12 eV, which makes the least direct gap 4.39 eV, as in HSE06. The band gap in HSE06 is 4.17 eV, and without phonons nothing is absorbed between the two.", "The transition across r²SCAN's least direct gap, at a point near k = (0.02, 0.42, 0.11), is weak: its Kane energy 2|p|²/m is 0.04 eV, as a mean over polarisations (0.04 along a, 0.06 along b and 0.02 along c). Several states lie at each end, and the Kane energy is summed over those at one end. The first transition at that point whose mean Kane energy is 1 eV or more lies 0.27 eV higher.", "The polarisations' onsets lie close together: their spread, from where one reaches 1 per μm to where all do, is 0.02 eV.", "Up to 11 eV, the mean ε₂, smoothed by 0.1 eV, has peaks of 8.1 at 6.4 eV and 5.4 at 9.9 eV."]}, "run_times": {"this_property": ["HSE06 single point with band energies (60 atoms, 8 k-points, bands at 5 k-points): 50 s on 32 vCPUs (AMD EPYC).", "r²SCAN single point with independent-particle optics (60 atoms, 16 k-points, 479 bands, k·p interpolation between the k-points): 99 s on 16 vCPUs (AMD EPYC).", "r²SCAN single point with independent-particle optics (60 atoms, 16 k-points, 1 k-point for the optics, 157 empty bands): 42 s on 16 vCPUs (AMD EPYC).", "Together these used 64 vCPU-minutes."]}}